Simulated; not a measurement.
{"formula": "Ca3InP3", "space_group": "Pnma", "property": "dielectric response", "method": {"name": "r²SCAN perturbation theory, at 0 K", "program": "dft", "known_error": "In our tests against measurements, in r²SCAN, electronic permittivities of main-group and closed-shell compounds were typically 4% too high (65 crystals), and static ones under 20 were 4% off (85, mostly measured at room temperature)."}, "notes": ["In our tests on crystals that have gaps under 1.5 eV and no Pb or Bi, the electronic permittivity was up to 40% off.", "The indices and the reflectance, at normal incidence, hold well below the gap and above the vibrations, and the polarisability is by Clausius and Mossotti's relation. A single permittivity is a mean over directions, and the single index and the reflectance follow from the mean electronic permittivity. The principal indices are listed lowest first, and the birefringence is their spread.", "Tensors have x along a and y in the plane of a and b, and a Born tensor is that of the atom at its site's listed position, with a row for each direction of the field. An element's sites are numbered in the structure's order.", "The listed frequencies are harmonic, at Γ and transverse, with each degenerate set given once. Stability away from Γ wasn't calculated.", "The remaining notes are on the crystal's structure and ground state.", "The gap in r²SCAN is typically 20 to 30% too narrow, by our tests."], "caution": "Some of these results are doubtful; see the notes after them.", "values": {"static_permittivity": 17.9, "electronic_permittivity": 8.25, "ionic_permittivity": 9.68, "refractive_index": 2.87, "principal_refractive_indices": [2.837, 2.888, 2.892], "birefringence": 0.056, "reflectance_below_the_gap": 0.234, "electronic_polarisability_Å3_per_formula_unit": 28.5, "static_permittivity_tensor": [[16.2, 0, 0], [0, 15.8, 0], [0, 0, 21.7]], "electronic_permittivity_tensor": [[8.05, 0, 0], [0, 8.37, 0], [0, 0, 8.34]], "born_charges_e": [{"site": "Ca1", "mean": 2.51, "tensor": [[2.73, 0, -0.08], [0, 2.3, 0], [-0.57, 0, 2.49]]}, {"site": "Ca2", "mean": 2.07, "tensor": [[2.15, 0, -0.32], [0, 2.3, 0], [-0.05, 0, 1.76]]}, {"site": "Ca3", "mean": 2.41, "tensor": [[2.08, 0, -0.3], [0, 2.42, 0], [0.11, 0, 2.72]]}, {"site": "In", "mean": 2.26, "tensor": [[2.12, 0, 0.04], [0, 2.54, 0], [-0.24, 0, 2.12]]}, {"site": "P1", "mean": -3.09, "tensor": [[-2.95, 0, -0.26], [0, -3.66, 0], [-0.09, 0, -2.66]]}, {"site": "P2", "mean": -3.05, "tensor": [[-2.93, 0, -0.08], [0, -2.54, 0], [0.28, 0, -3.7]]}, {"site": "P3", "mean": -3.11, "tensor": [[-3.21, 0, 0.1], [0, -3.37, 0], [0.3, 0, -2.74]]}], "infrared_active_frequencies_cm-1": [69, 69, 82, 89, 108, 110, 122, 131, 132, 133, 157, 158, 159, 176, 195, 204, 211, 213, 218, 229, 233, 237, 241, 247, 250, 273, 282, 287, 293, 303, 320, 328], "permittivity_that_each_adds": [0.34, 1.38, 0.03, 0.05, 0.13, 0.02, 0.39, 0.01, 0.09, 0.02, 0.01, 0.07, 0.23, 0.05, 1.49, 0.02, 0.0, 0.28, 0.16, 0.31, 0.01, 1.69, 1.81, 0.0, 0.17, 0.47, 0.16, 0.06, 0.11, 0.11, 0.03, 0.0], "other_optical_frequencies_cm-1": [56, 65, 66, 73, 81, 85, 85, 93, 108, 113, 115, 116, 116, 119, 127, 135, 136, 143, 149, 154, 162, 162, 163, 166, 180, 186, 188, 212, 214, 215, 220, 221, 223, 232, 233, 239, 241, 243, 250, 266, 270, 274, 276, 277, 287, 294, 316, 318, 328], "highest_polar_longitudinal_frequency_cm-1": 338}, "structure": {"cell": {"a": 12.064, "b": 4.145, "c": 13.512}, "sites": [["Ca", "4c", 0.0665, 0.25, 0.1016], ["Ca", "4c", 0.2698, 0.25, 0.2896], ["Ca", "4c", 0.3471, 0.25, 0.0053], ["In", "4c", 0.0508, 0.25, 0.7], ["P", "4c", 0.0511, 0.25, 0.367], ["P", "4c", 0.1028, 0.25, 0.8865], ["P", "4c", 0.2526, 0.25, 0.6287]], "relaxed_in": "r²SCAN", "starting_structure": "a calculated one from the Materials Project"}, "ground_state": {"method": "r²SCAN", "program": "dft", "energy_above_hull_meV_per_atom": 0, "magnetic_order": "none"}, "notes_on_the_results": {"notes": ["The k-mesh may be coarse for the vibrations. It wasn't refined further, since a small error in their forces would change the static permittivity by under 4%.", "The least direct gap is only 1.31 eV in r²SCAN, whose gaps are usually too narrow, so the electronic permittivity and the figures that grow with it may be too large. In our tests r²SCAN's ε∞ was 7% above measurement in GaAs, but 29% in Cu₂O, whose band edge has d states.", "Of the 9.68 that the ions add to the mean permittivity, 1.81 comes from the vibration at 241 cm⁻¹ (kinetic energy 64% P and 32% Ca), 1.69 from that at 237 cm⁻¹ (62% P and 37% Ca) and 1.49 from that at 195 cm⁻¹ (69% Ca and 31% P). The lowest vibration that adds 0.1 or more is at 69 cm⁻¹ (57% In, 28% Ca and 15% P), and adds 0.34. The polar vibrations' mean frequency, weighted by what each adds and taken over inverse squares, is 132 cm⁻¹.", "The lowest optical vibration's kinetic energy is 46% In, 30% Ca and 24% P, and the highest one's 72% P and 25% Ca.", "The structure's symmetry forbids piezoelectricity."]}, "run_times": {"this_property": ["r²SCAN DFPT Γ-point phonons, permittivity and Born charges with their ground state (28 atoms, 40 k-points, 176-point k-mesh for the density and further k-points of its own for the field's response): 7.5 min on 16 vCPUs (AMD EPYC)."]}}